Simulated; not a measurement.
{"material": "amorphous SiO₂/largely crystalline HfO₂ with an oxide layer of 75% Sr and 25% Mg", "family": "dipole layers between amorphous silica and largely crystalline hafnia", "design": {"dopant": "Mg", "codopant": "Sr", "share": 75}, "added_cations_1e14_per_cm2": {"Mg": 1.81, "Sr": 5.44}, "method": "Learned potentials made this structure. NEP89 quenched the two films, and PET-MAD relaxed them, and then, with every mass set to 25 u, melted the middle of the stack at 5000 K, held it at 3200 K for 4.5 ps, cooled it to 1400 K in 9 ps and then to 100 K, and relaxed it. r²SCAN at 500 eV (PAW, Γ point, dipole correction) then relaxed it for up to 12 steps, towards 0.12 eV/Å. Atoms tagged 0 stayed where the potentials put them, and those tagged 2 moved as one body. The undoped stacks' and crystalline oxides' values were calculated beforehand in the DFT code, with the same PAW files. A threshold shift is the vacuum step of a blank, which is the same stack with a layer of HfO₂, less this stack's.", "check_against_measurements": "This method missed its check: for six elements, differences between mean shifts were 0.32 V off, where 0.25 was allowed and predicting no change gives 0.44. That supports a large change's direction, and not its size. The other quantities are unchecked. Measured with Sr alone, in other stacks: the most negative of five caps of unknown dose (Kirsch et al., Applied Physics Letters, 2008), whose shifts were 0.25 to 0.6 V in size (Sivasubramani et al., VLSI Symposium 2007).", "limits": "There is no silicon channel, gate metal or fixed charge, and the layer was put at the interface by hand. The potentials have no explicit long-range electrostatics. PET-MAD's energies favour large dipoles more than r²SCAN's do, so it probably exaggerates differences between layers. The slab's free faces can set its gap. The melt's height is fixed by an assumed volume for each oxide, which the added thickness mostly repeats.", "note": "This is one small glass. Its step scatters from glass to glass by 0.6 to 1.2 V, depending on the layer, so only the mean of many is a prediction. A state's shares are as the DFT code divides it among the atoms, and another division would give other shares.", "zero_of_the_shifts": "The blank only adds HfO₂ to HfO₂, which should shift nothing, yet its vacuum step lies 0.26 ± 0.05 V from that of the stack with no layer, for an unknown cause. So the zero of these shifts is unsure by about that much, and those from the blank were mostly more negative than the measured ones.", "threshold_shift_of_all_cells_V": {"mean": -1.016, "standard_error": 0.078, "cells": 127, "mean_from_the_stack_with_no_layer": -0.744}, "r2SCAN": {"vacuum_step_hafnia_less_silica_eV": -1.15, "slab_gap_eV": 4.381, "highest_filled_state_shares": {"O": 0.95, "Si": 0.0, "Hf": 0.05, "Mg": 0.0, "Sr": 0.0}, "lowest_empty_state_shares": {"O": 0.61, "Si": 0.05, "Hf": 0.14, "Mg": 0.04, "Sr": 0.16}, "threshold_shift_V": -0.219, "largest_force_left_eV_per_angstrom": 0.084, "dopants": {"Mg": {"effective_coordination_number": 4.27, "oxygen_bond_angstrom": 2.018, "share_of_its_oxygens_on_Si": 0.25, "share_of_its_oxygens_on_Hf": 0.75}, "Sr": {"effective_coordination_number": 5.77, "oxygen_bond_angstrom": 2.546, "share_of_its_oxygens_on_Si": 0.57, "share_of_its_oxygens_on_Hf": 0.53}}, "Si_O_Si_bridges": 45, "oxygens_on_one_Si": 8, "O_O_bonds": 0}, "structure_from_the_learned_potentials": {"cell_angstrom": [10.5, 10.5, 29.0], "elements": "O O Si O O O O Si Si O O Si O O O Si O O Si Si Si O O Si O O O Si O O Si Si O O O O O Si Si O O O Si Si O O Si O O Si O O O O O O O O O Si O Si Si O O O O Si Si O O Si Hf O O O Hf Hf O O O Hf O Hf O Hf Hf O O Hf Hf O O O O Hf O O O O Hf Hf O Hf Hf O O O O O O O O O Hf Hf Hf Hf O O O O O Hf O O Hf O O O O Hf O O O Hf Hf O O O Hf O O O O Mg Mg Sr O Sr O Sr Sr O Sr O Sr O O O", "tags": "1000101110101100011011011111001100111011010100010001010111100101000010001122121211112122222221222112121221121122111212221221111111121222112212211111111111111111", "positions_angstrom": [[10.146, 1.938, 11.922], [0.514, 7.755, 8.232], [7.578, 5.099, 6.27], [5.448, 2.96, 7.625], [10.079, 9.898, 11.493], [6.96, 9.418, 6.053], [7.526, 9.393, 12.71], [9.165, 2.031, 13.213], [2.559, 0.501, 9.728], [1.35, 4.02, 5.686], [9.84, 8.486, 13.647], [0.034, 3.964, 6.67], [1.099, 1.088, 10.043], [6.604, 2.499, 10.235], [3.249, 5.728, 5.916], [6.077, 6.374, 8.524], [7.47, 6.648, 5.697], [9.842, 6.326, 9.95], [9.985, 0.81, 10.534], [3.808, 7.034, 6.68], [7.396, 3.44, 11.344], [8.008, 6.454, 12.005], [5.039, 7.69, 5.852], [6.054, 9.354, 12.018], [2.193, 3.695, 11.324], [4.831, 9.679, 13.086], [8.284, 0.782, 10.793], [6.358, 6.323, 11.679], [6.71, 7.757, 7.957], [0.316, 5.029, 7.862], [6.934, 0.873, 9.936], [3.199, 10.123, 12.795], [4.504, 6.445, 8.054], [2.979, 3.756, 7.757], [7.653, 2.54, 12.738], [3.18, 0.086, 11.197], [8.781, 4.185, 10.971], [4.164, 3.02, 8.582], [9.314, 5.715, 11.346], [9.041, 0.499, 13.877], [4.05, 3.232, 5.434], [1.974, 5.864, 9.612], [5.555, 2.891, 6.018], [9.135, 9.657, 12.804], [9.461, 0.794, 8.864], [3.743, 1.508, 8.99], [9.966, 0.881, 7.335], [5.892, 0.06, 10.909], [0.534, 10.145, 7.022], [2.902, 4.169, 6.166], [2.411, 9.718, 8.762], [6.242, 6.005, 10.055], [6.595, 4.036, 5.506], [6.331, 4.489, 11.931], [0.008, 2.388, 7.058], [5.526, 6.299, 13.248], [5.888, 7.916, 11.396], [3.683, 5.856, 11.556], [2.244, 8.907, 13.211], [0.559, 6.25, 8.873], [9.084, 4.483, 6.105], [4.027, 5.617, 13.143], [1.488, 8.949, 7.676], [4.204, 4.02, 9.857], [8.576, 0.774, 6.525], [6.12, 1.372, 5.843], [6.996, 5.216, 7.806], [7.029, 0.372, 6.779], [2.902, 4.87, 10.516], [2.605, 8.134, 6.79], [6.599, 0.377, 8.404], [6.583, 7.89, 6.333], [1.567, 2.068, 18.184], [2.892, 9.171, 19.915], [6.48, 5.603, 23.558], [1.561, 0.355, 21.752], [4.114, 3.741, 19.349], [2.672, 9.102, 22.034], [9.674, 3.017, 14.378], [9.338, 3.853, 21.554], [5.729, 4.099, 18.156], [1.029, 7.228, 13.545], [8.182, 9.144, 19.857], [9.69, 3.895, 19.458], [4.038, 2.105, 23.523], [1.574, 9.21, 18.301], [0.086, 0.351, 23.14], [4.091, 0.355, 21.558], [9.287, 2.104, 23.514], [2.675, 2.104, 22.043], [7.922, 5.602, 22.03], [9.285, 5.607, 23.51], [6.482, 9.098, 23.559], [2.866, 2.053, 19.881], [1.229, 2.103, 23.566], [5.337, 0.349, 23.143], [4.089, 3.852, 21.559], [0.32, 7.775, 17.719], [0.223, 9.157, 19.832], [6.808, 3.85, 21.752], [4.15, 7.497, 19.341], [5.335, 7.35, 23.137], [0.449, 6.444, 15.178], [5.336, 3.851, 23.144], [7.924, 2.102, 22.036], [8.231, 7.422, 17.928], [3.364, 5.627, 19.755], [1.558, 3.853, 21.753], [3.061, 7.87, 17.696], [5.405, 9.157, 19.567], [9.336, 7.351, 21.547], [6.808, 0.351, 21.749], [8.147, 5.607, 19.859], [8.205, 0.339, 17.884], [6.898, 2.118, 18.223], [0.083, 3.852, 23.142], [6.918, 9.084, 18.169], [2.672, 5.604, 22.037], [1.228, 5.605, 23.56], [9.34, 0.356, 21.552], [8.269, 3.739, 18.079], [4.086, 7.35, 21.553], [6.481, 2.099, 23.563], [4.297, 0.385, 19.383], [8.142, 1.991, 19.897], [0.229, 2.136, 19.716], [9.536, 0.36, 19.455], [5.651, 0.414, 17.77], [6.961, 9.242, 16.1], [3.125, 0.959, 13.695], [2.943, 0.37, 17.783], [0.083, 7.352, 23.134], [7.777, 5.283, 16.105], [1.555, 7.353, 21.742], [4.038, 9.1, 23.509], [7.922, 9.101, 22.029], [7.157, 5.568, 18.015], [5.738, 7.039, 18.195], [6.806, 7.352, 21.741], [1.23, 9.099, 23.559], [9.66, 7.382, 19.394], [9.287, 9.103, 23.504], [4.037, 5.605, 23.514], [5.391, 2.09, 19.637], [2.927, 3.548, 17.774], [7.986, 0.412, 15.846], [9.038, 3.53, 16.24], [4.33, 2.382, 11.863], [7.335, 2.237, 16.118], [6.428, 4.061, 14.512], [4.108, 4.063, 13.639], [1.634, 5.733, 17.241], [1.425, 3.653, 13.5], [0.203, 5.601, 19.347], [4.498, 10.098, 15.741], [0.235, 3.431, 17.413], [8.759, 7.415, 15.557], [0.07, 5.807, 12.392], [0.405, 0.356, 17.833], [2.774, 6.215, 13.96]]}, "structure_after_r2SCAN": {"cell_angstrom": [10.5, 10.5, 29.0], "elements": "O O Si O O O O Si Si O O Si O O O Si O O Si Si Si O O Si O O O Si O O Si Si O O O O O Si Si O O O Si Si O O Si O O Si O O O O O O O O O Si O Si Si O O O O Si Si O O Si Hf O O O Hf Hf O O O Hf O Hf O Hf Hf O O Hf Hf O O O O Hf O O O O Hf Hf O Hf Hf O O O O O O O O O Hf Hf Hf Hf O O O O O Hf O O Hf O O O O Hf O O O Hf Hf O O O Hf O O O O Mg Mg Sr O Sr O Sr Sr O Sr O Sr O O O", "tags": "1000101110101100011011011111001100111011010100010001010111100101000010001122121211112122222221222112121221121122111212221221111111121222112212211111111111111111", "positions_angstrom": [[10.147, 2.022, 11.724], [0.514, 7.755, 8.232], [7.578, 5.099, 6.27], [5.448, 2.96, 7.625], [10.151, 9.933, 11.323], [6.96, 9.418, 6.053], [7.552, 9.345, 12.606], [9.178, 2.094, 13.018], [2.558, 0.517, 9.695], [1.35, 4.02, 5.686], [9.889, 8.561, 13.421], [0.034, 3.964, 6.67], [1.122, 1.163, 9.932], [6.574, 2.497, 10.2], [3.249, 5.728, 5.916], [6.077, 6.374, 8.524], [7.47, 6.648, 5.697], [9.801, 6.347, 9.902], [10.019, 0.866, 10.449], [3.808, 7.034, 6.68], [7.338, 3.479, 11.287], [7.991, 6.445, 12.027], [5.039, 7.69, 5.852], [6.051, 9.336, 11.949], [2.198, 3.699, 11.273], [4.834, 9.653, 13.008], [8.278, 0.763, 10.784], [6.331, 6.299, 11.669], [6.71, 7.757, 7.957], [0.316, 5.029, 7.862], [6.932, 0.875, 9.928], [3.203, 10.132, 12.746], [4.504, 6.445, 8.054], [2.979, 3.756, 7.757], [7.638, 2.578, 12.654], [3.157, 0.092, 11.158], [8.712, 4.223, 10.887], [4.164, 3.02, 8.582], [9.285, 5.72, 11.294], [9.072, 0.555, 13.646], [4.05, 3.232, 5.434], [1.973, 5.889, 9.6], [5.555, 2.891, 6.018], [9.157, 9.721, 12.594], [9.461, 0.794, 8.864], [3.743, 1.508, 8.99], [9.966, 0.881, 7.335], [5.879, 0.05, 10.868], [0.534, 10.145, 7.022], [2.902, 4.169, 6.166], [2.411, 9.718, 8.762], [6.259, 5.988, 10.044], [6.595, 4.036, 5.506], [6.266, 4.502, 11.908], [0.008, 2.388, 7.058], [5.497, 6.319, 13.242], [5.867, 7.887, 11.358], [3.63, 5.908, 11.547], [2.261, 8.93, 13.203], [0.559, 6.25, 8.873], [9.084, 4.483, 6.105], [3.977, 5.67, 13.132], [1.488, 8.949, 7.676], [4.214, 4.049, 9.838], [8.576, 0.774, 6.525], [6.12, 1.372, 5.843], [6.996, 5.216, 7.806], [7.029, 0.372, 6.779], [2.902, 4.889, 10.492], [2.605, 8.134, 6.79], [6.599, 0.377, 8.404], [6.583, 7.89, 6.333], [1.741, 2.24, 17.734], [3.059, 9.339, 19.469], [6.661, 5.783, 23.103], [1.742, 0.535, 21.297], [4.28, 3.921, 18.879], [2.853, 9.282, 21.579], [9.768, 3.06, 14.133], [9.519, 4.033, 21.098], [5.888, 4.258, 17.675], [0.982, 7.25, 13.448], [8.369, 9.268, 19.413], [9.89, 4.065, 19.026], [4.219, 2.285, 23.067], [1.739, 9.41, 17.873], [0.266, 0.532, 22.684], [4.272, 0.536, 21.103], [9.467, 2.285, 23.058], [2.856, 2.285, 21.588], [8.103, 5.782, 21.575], [9.466, 5.788, 23.054], [6.662, 9.278, 23.103], [3.033, 2.254, 19.427], [1.41, 2.283, 23.111], [5.517, 0.529, 22.688], [4.269, 4.032, 21.104], [0.606, 7.902, 17.362], [0.392, 9.351, 19.394], [6.988, 4.03, 21.296], [4.317, 7.685, 18.893], [5.516, 7.53, 22.681], [0.244, 6.468, 14.98], [5.517, 4.031, 22.689], [8.105, 2.282, 21.581], [8.438, 7.556, 17.394], [3.53, 5.811, 19.267], [1.739, 4.033, 21.298], [3.335, 8.17, 17.193], [5.576, 9.317, 19.163], [9.516, 7.532, 21.092], [6.989, 0.531, 21.294], [8.34, 5.801, 19.419], [8.365, 0.448, 17.467], [7.063, 2.26, 17.834], [0.264, 4.033, 22.686], [7.089, 9.189, 17.78], [2.853, 5.784, 21.581], [1.408, 5.785, 23.105], [9.52, 0.536, 21.096], [8.436, 3.902, 17.691], [4.267, 7.53, 21.097], [6.662, 2.279, 23.107], [4.47, 0.568, 18.962], [8.325, 2.139, 19.461], [0.412, 2.302, 19.269], [9.714, 0.529, 19.004], [5.823, 0.557, 17.393], [6.99, 9.335, 15.716], [3.178, 0.981, 13.624], [3.111, 0.568, 17.373], [0.264, 7.532, 22.678], [7.783, 5.325, 15.69], [1.736, 7.533, 21.286], [4.219, 9.281, 23.053], [8.103, 9.282, 21.573], [7.338, 5.724, 17.608], [5.928, 7.195, 17.8], [6.987, 7.532, 21.286], [1.411, 9.28, 23.103], [9.845, 7.548, 18.922], [9.468, 9.283, 23.049], [4.217, 5.785, 23.059], [5.551, 2.282, 19.217], [3.13, 3.691, 17.286], [8.033, 0.494, 15.492], [9.159, 3.728, 15.864], [4.298, 2.385, 11.813], [7.461, 2.333, 15.776], [6.236, 3.97, 14.534], [4.012, 4.101, 13.559], [1.811, 5.886, 16.803], [1.462, 3.714, 13.468], [0.389, 5.76, 18.924], [4.506, 9.931, 15.558], [0.418, 3.614, 16.969], [8.287, 7.422, 14.787], [0.069, 5.798, 12.292], [0.569, 0.535, 17.379], [2.75, 6.267, 13.999]]}, "run_times": ["melt and quench of 2 cells with the learned potential PET-MAD, 64 runs (160 atoms): 2,063 to 6,401 s each on 4 vCPUs (AMD EPYC, Intel Xeon).", "r²SCAN relaxation, 127 runs (160 atoms): 87 to 799 s each on 16 vCPUs (AMD EPYC, Intel Xeon).", "HSE06 single point, 4 runs (160 atoms): 402 to 529 s each on 16 vCPUs (AMD EPYC)."]}